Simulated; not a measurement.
{"formula": "NaLiCd2F6", "space_group": "R3", "property": "band gap", "method": {"name": "HSE06, without phonons or spin–orbit coupling, but for the values that name the coupling", "program": "dft"}, "values": {"band_gap_eV": 5.76, "gap_type": "direct", "valence_top_at": "Γ", "conduction_bottom_at": "Γ", "least_direct_gap_eV": 5.76, "band_gap_with_spin_orbit_eV": 5.74}, "structure": {"cell": {"a": 5.544, "c": 14.63}, "sites": [["Na", "3a", 0, 0, 0], ["Li", "3a", 0, 0, 0.4947], ["Cd", "3a", 0, 0, 0.2852], ["Cd", "3a", 0, 0, 0.7891], ["F", "9b", -0.004, 0.7122, 0.3974], ["F", "9b", 0.0354, 0.3409, 0.5584]], "relaxed_in": "r²SCAN", "starting_structure": "a calculated one from the Alexandria database"}, "ground_state": {"method": "r²SCAN", "program": "dft", "energy_above_hull_meV_per_atom": 45, "band_gap_eV": 4.37, "magnetic_order": "none"}, "notes_on_the_results": {"notes": ["The gap with spin–orbit coupling is HSE06's, less the 0.02 eV that the coupling takes from the gap in r²SCAN on this structure."], "on_the_method": {"known_error": "In our tests on ten ionic halides to which it gave 4 to 6 eV, HSE06 was 1.1 to 2.6 eV narrower than the measured band gap."}}, "run_times": {"this_property": ["HSE06 single point with band energies (10 atoms, 50 k-points, bands at 2 k-points): 18 s on 16 vCPUs (Intel Xeon).", "r²SCAN+SOC single point with band energies (10 atoms, 4×4×4 k-mesh, with a search for the band edges over many further k-points): 9 s on 16 vCPUs (Intel Xeon).", "Together these used 7.2 vCPU-minutes.", "Of these, the runs added for a study of the band edges with spin–orbit coupling (methods run: r²SCAN+SOC) used 2.4 vCPU-minutes.", "A calculation may also rest on runs that weren't added for it."]}}